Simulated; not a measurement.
{"step": "ZrCpCl* → Zr(Cp)* + Cl*", "abbreviations": {"Cp": "cyclopentadienyl, C5H5"}, "face": "ZrSi₂(021)", "about": "Part of a network of reactions for the thermal atomic layer deposition of ZrSi2 on itself. The slab was cut from the crystal at rev-vdW-DF2's lattice (a = 3.698, b = 14.789, c = 3.674 Å), and is 8.9 Å thick, with its lowest 56% of atoms held and Si outermost. In rev-vdW-DF2 it had the lowest surface energy, by only 2.8%, of 36 endings of 9 low-index faces that aren't polar, each in its smallest cell, at chemical potentials midway between those of the film's equilibria with its two neighbouring solids. In rev-vdW-DF2's tests of this slab with Cl, CO and an adatom, a finer k-mesh than the energies' moved an energy of adsorption by up to 0.02 eV (1.3%), a wider cell (where the site was the same) by 0.03 eV (2.3%), and more held layers by 0.10 eV (7.1%), where the percentages are of those energies' mean size. By rev-vdW-DF2's static energies this ending would take up more Si even at the film's Si-poor limit, so a lone fragment here binds to a face that would probably be partly covered.", "method": "Plane-wave PAW DFT in our DFT code. rev-vdW-DF2 made the structures and vibrations, from starts that learned potentials proposed, and r²SCAN+rVV10, optB88-vdW and RPBE are single points on those structures. optB88-vdW is close kin to rev-vdW-DF2, so their agreement shows little, and RPBE has no dispersion, so it binds large fragments too weakly. A star marks what is adsorbed. Each fragment is alone in its cell on a clean face, where a film that grows is crowded and rough. Energies are electronic, with no zero-point energy unless they say so. The slab is Zr18Si36, with its lowest 30 atoms held, in a cell of 0.92 nm² by 27.5 Å, with a dipole correction. Its k-mesh is 2×2 shifted for structures and 3×3 for energies, which are extrapolated from a Gaussian smearing of 0.2 eV. Each energy had a search for lower electronic states. rev-vdW-DF2's also tested for a magnet, and the other methods have spin only where it found one. Wavenumbers are with the slab held still, so by the reduced mass the stretch of a bond to one of its atoms is too low, by up to about half where that atom is much the lighter. Reactants and products are each at their lowest found, and apart, from runs that aren't among those timed here. Atoms count as bonded within 1.22 times the sum of their covalent radii plus 0.1 Å, and hollows of different stacking aren't told apart.", "search": "The learned potential PET-MAD began 18 scans and 40 guesses with the bonds half made, and refined the lowest, which it also tried at 24 other places. Another learned potential climbed from 32 copies of the lowest tops. DFT tried 3 of the lowest paths, and a lower one may exist. Moves between sites and conformers are taken to be faster than the step. One calculator jumped between all these structures, which is the likely cause of any warning on its trajectory's energy.", "known_errors": ["Against 15 barriers of small molecules on Ru, Rh, Ir and NiAl, derived from measurements (three are those of functionals that match molecular beams, one of them RPBE), the mean absolute error was 0.41 eV (46% of the mean size) in rev-vdW-DF2, 0.50 (55%) in r²SCAN+rVV10, 0.35 (39%) in optB88-vdW and 0.16 (18%) in RPBE. On average rev-vdW-DF2 put the 7 from the gas 0.56 eV (77%) too low, the 5 splittings on the surface 0.29 eV (31%) too low and the 3 recombinations 0.28 eV (22%) too high. In rev-vdW-DF2, 29 differences between them of over 0.2 eV (0.87 on average) were 58% off, and 86% had the right sign. So rev-vdW-DF2 missed our pass mark (0.2 eV and 25%, with differences under 50% off and 85% right in sign). RPBE met it. Trends between faces are barely tested. No measured case had a halogen, a precursor or a large ligand, or was on Mo or a silicide.", "In all 26 whole reactions that were checked against tabulated enthalpies (of metal halides, carbonyls and RuO₄), all four methods put the way from the gaseous precursor to the film too far uphill, by a mean 1.6 to 1.9 eV a molecule (47% to 57% of the mean size). Their spread doesn't show this error, and how it's shared among the steps is unknown.", "A random 162 steps were searched again on PET-MAD alone, about three times as hard and from another seed. In rev-vdW-DF2 its top was over 0.1 eV lower (about 14% of a typical barrier) in 24, and that much higher in 11. Only 10 of the lower ones were converged saddles that lead to the products, and those were at most 0.5 eV lower.", "As a test of the program alone, VASP made r²SCAN+rVV10 single points on the same structures for 1099 steps of smaller fragments without spin. Its barriers differed from our DFT code's by a mean 0.004 eV (0.6% of their mean size), and by at most 0.03."], "outcome": "The top is a saddle that was converged on DFT's forces, with a negative curvature along its mode. DFT relaxations from its two sides gave the structures before and after it. Those could stop at 0.05 eV/Å, so either may be a shelf and no true minimum.", "top_above_the_reactants_eV": {"rev-vdW-DF2": 0.68, "r²SCAN+rVV10": 0.7, "optB88-vdW": 0.67, "RPBE": 0.46, "range": "0.24 eV, 38% of their mean size (0.03 eV without RPBE)"}, "reaction_energy_eV": {"rev-vdW-DF2": -0.16, "r²SCAN+rVV10": -0.2, "optB88-vdW": -0.13, "RPBE": -0.24, "range": "0.11 eV, 60% of their mean size (0.07 eV without RPBE)", "signs": "agree"}, "rates": {"about": "By transition-state theory, at kT/h over the highest in free energy of the top and the two sides, with no tunnelling, diffusion or count of equivalent paths. Where two fragments meet, a constant is per site, and is to be multiplied by both coverages. The adsorbate's atoms vibrate harmonically on a rigid slab, with imaginary modes and those under 50 cm⁻¹ raised to that, which understates the entropy of what is loosely bound.", "°C": [200, 300, 400], "forward": {"rev-vdW-DF2_zero_point_change_to_the_top_eV": -0.02, "rev-vdW-DF2_prefactor_over_the_top_at_300_°C_per_s": "5.9e+12", "log10_rate_constant_per_s": {"rev-vdW-DF2": [5.6, 6.9, 7.8], "r²SCAN+rVV10": [5.5, 6.8, 7.7], "optB88-vdW": [5.7, 7.0, 7.9], "RPBE": [8.0, 8.9, 9.5], "range": [2.5, 2.1, 1.8], "range_without_RPBE": [0.2, 0.2, 0.2]}}, "backward": {"rev-vdW-DF2_zero_point_change_to_the_top_eV": -0.01, "rev-vdW-DF2_prefactor_over_the_top_at_300_°C_per_s": "3.9e+12", "log10_rate_constant_per_s": {"rev-vdW-DF2": [3.7, 5.3, 6.4], "r²SCAN+rVV10": [3.1, 4.8, 5.9], "optB88-vdW": [4.2, 5.7, 6.7], "RPBE": [5.2, 6.5, 7.4], "range": [2.1, 1.7, 1.5], "range_without_RPBE": [1.1, 0.9, 0.8]}}}, "in_rev-vdW-DF2": {"apart": {"ZrCpCl*": "Zr to 3 Si and 3 Zr; Cl to 1 Zr", "Zr(Cp)*": "Zr to 4 Si and 2 Zr", "Cl*": "Cl to 1 Si and 1 Zr"}, "along_the_path": {"before": {"eV_against_the_top_on_the_structures_mesh": -0.65, "parting_Zr1–Cl12_Å": 2.51, "bonded": "Zr to 3 Si and 3 Zr; Cl to 1 Zr"}, "top": {"eV_against_the_top_on_the_structures_mesh": 0.0, "parting_Zr1–Cl12_Å": 3.35, "bonded": "Zr to 3 Si and 3 Zr; Cl to 1 Si"}, "after": {"eV_against_the_top_on_the_structures_mesh": -0.21, "parting_Zr1–Cl12_Å": 4.27, "bonded": "Zr to 4 Si and 3 Zr; Cl to 1 Si"}}, "at_the_top": {"bonds_to_the_slab_Å": {"Zr1–Si(s)": [2.65, 2.65, 3.01], "Zr1–Zr(s)": [3.32, 3.32, 3.82], "Cl12–Si(s)": [2.22]}, "own_bonds_Å": {"Zr1–C2": 2.52, "Zr1–C4": 2.53, "C2–C4": 1.42, "Zr1–C6": 2.52, "C4–C6": 1.42, "Zr1–C8": 2.48, "C6–C8": 1.42, "Zr1–C10": 2.48, "C2–C10": 1.42, "C8–C10": 1.43}, "bader_charge_e": 0.32, "bader_charges_e": {"Zr1": 1.5, "C2": -0.14, "C4": -0.15, "C6": -0.14, "C8": -0.16, "C10": -0.16, "Cl12": -0.74}, "work_function_eV": {"clean": 4.95, "with_it": 4.5}, "d_band_centre_of_the_bonded_atoms_when_clean_eV": 1.3, "largest_move_of_a_slab_atom_Å": 0.2, "wavenumbers_cm-1": "66i 47 59 63 74 107 132 154 245 283 299 314 593 595 781 794 801 826 827 875 888 999 1002 1048 1050 1115 1244 1347 1355 1419 1419 3114 3133 3139 3144 3153", "structure_Å": "Zr1 0.00 0.00 1.03; C2 1.72 0.23 2.85; H3 2.56 0.91 2.72; C4 1.71 -1.15 2.51; H5 2.54 -1.71 2.08; C6 0.43 -1.68 2.85; H7 0.12 -2.71 2.73; C8 -0.35 -0.63 3.40; H9 -1.37 -0.70 3.75; C10 0.45 0.56 3.40; H11 0.14 1.54 3.75; Cl12 -2.57 1.73 2.30; Si(s) 0.24 -0.16 -1.96; Zr(s) 2.54 -1.71 -1.25; Zr(s) -2.42 -0.64 -1.15; Zr(s) -0.32 2.48 -1.15; Si(s) -0.17 -2.21 -0.43; Si(s) 1.98 0.99 -0.43; Si(s) -2.72 1.83 0.09"}}, "run_times": ["a search for a fragment's poses with the learned potential PET-MAD (66 atoms): 769 s on 16 vCPUs (Intel Xeon).", "a search for a step's saddles with the learned potential PET-MAD (66 atoms): 411 s on 16 vCPUs (AMD EPYC).", "rev-vdW-DF2 search for a saddle and its ends in our DFT code, with the learned potential PET-MAD choosing the steps, 2 runs (66 atoms): 276 to 1,203 s each on 16 vCPUs (AMD EPYC, Intel Xeon).", "rev-vdW-DF2 relaxation of a slab in our DFT code (54 atoms): 18 s on 16 vCPUs (AMD EPYC).", "rev-vdW-DF2 single point on a slab in our DFT code, with a search for lower electronic states, 3 runs (54 to 66 atoms): 10 to 381 s each on 16 vCPUs (AMD EPYC, Intel Xeon).", "r²SCAN+rVV10 single point on a slab in our DFT code, with a search for lower electronic states, 2 runs (54 to 66 atoms): 186 to 227 s each on 16 vCPUs (Intel Xeon).", "optB88-vdW single point on a slab in our DFT code, with a search for lower electronic states, 2 runs (54 to 66 atoms): 30 to 75 s each on 16 vCPUs (AMD EPYC, Intel Xeon).", "RPBE single point on a slab in our DFT code, with a search for lower electronic states, 2 runs (54 to 66 atoms): 18 to 42 s each on 16 vCPUs (AMD EPYC, Intel Xeon).", "searches for saddles and their ends with a learned potential, and not DFT (66 atoms): 15 s on one shared H100.", "rev-vdW-DF2 force constants of an adsorbate by finite differences in our DFT code, 2 runs (66 atoms): 274 to 1,068 s each on 16 vCPUs (AMD EPYC, Intel Xeon)."]}